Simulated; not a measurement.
{"formula": "Ti3W(PO4)6", "space_group": "R3", "property": "electric field gradients and quadrupole couplings", "method": {"name": "r²SCAN", "program": "dft", "known_error": "In our tests on 74 crystals, 83 quadrupole couplings of various elements lay typically 10% from the measured ones, and within 25% four times in five, though small ones can be far off."}, "notes": ["The gradients are for atoms at rest. Vzz is the tensor's principal value of largest size. A coupling is the size of eQVzz/h, for the isotope's tabulated quadrupole moment Q (Stone, IAEA, INDC(NDS)-0833, 2021). A site's number counts its element's sites in the structure's order.", "Spin–orbit coupling is left out, which can move the gradients at and beside W. In our tests it moved some heavy elements' by next to nothing, and Bi's in Bi₂Se₃ by over half.", "We haven't compared a gradient at W with measurement, so the known error doesn't cover it.", "The remaining notes are on the crystal's structure and ground state.", "The gap in r²SCAN is typically 20 to 30% too narrow, by our tests."], "structure": {"cell": {"a": 8.517, "c": 21.923}, "sites": [["Ti", "3a", 0, 0, 0], ["Ti", "3a", 0, 0, 0.2187], ["Ti", "3a", 0, 0, 0.5019], ["W", "3a", 0, 0, 0.7184], ["P", "9b", 0.0005, 0.7229, 0.1106], ["P", "9b", 0.0009, 0.2849, 0.6078], ["O", "9b", 0.0159, 0.8235, 0.0522], ["O", "9b", 0.0147, 0.8263, 0.7671], ["O", "9b", 0.0477, 0.2029, 0.5546], ["O", "9b", 0.0569, 0.2095, 0.267], ["O", "9b", 0.1528, 0.4776, 0.6178], ["O", "9b", 0.1607, 0.478, 0.3336], ["O", "9b", 0.1711, 0.7119, 0.1207], ["O", "9b", 0.1809, 0.7215, 0.8319]], "relaxed_in": "r²SCAN", "starting_structure": "a calculated one from the Materials Project"}, "values": {"sites": {"Ti1": {"Vzz_1e21_V_per_m2": 0.55, "asymmetry": 0.0, "Vzz_axis": "along c", "isotope": "49Ti", "quadrupole_coupling_size_MHz": 3.3, "highest_NQR_line_MHz": 0.707}, "Ti2": {"Vzz_1e21_V_per_m2": 0.65, "asymmetry": 0.0, "Vzz_axis": "along c", "isotope": "49Ti", "quadrupole_coupling_size_MHz": 3.9, "highest_NQR_line_MHz": 0.835}, "Ti3": {"Vzz_1e21_V_per_m2": 0.92, "asymmetry": 0.0, "Vzz_axis": "along c", "isotope": "49Ti", "quadrupole_coupling_size_MHz": 5.5, "highest_NQR_line_MHz": 1.18}, "W": {"Vzz_1e21_V_per_m2": 2.5, "asymmetry": 0.0}, "P1": {"Vzz_1e21_V_per_m2": 4.07, "asymmetry": 0.09}, "P2": {"Vzz_1e21_V_per_m2": 3.62, "asymmetry": 0.2}, "O1": {"Vzz_1e21_V_per_m2": 9.59, "asymmetry": 0.1, "isotope": "17O", "quadrupole_coupling_size_MHz": 5.93, "highest_NQR_line_MHz": 1.78}, "O2": {"Vzz_1e21_V_per_m2": 9.53, "asymmetry": 0.04, "isotope": "17O", "quadrupole_coupling_size_MHz": 5.9, "highest_NQR_line_MHz": 1.77}, "O3": {"Vzz_1e21_V_per_m2": 9.63, "asymmetry": 0.07, "isotope": "17O", "quadrupole_coupling_size_MHz": 5.96, "highest_NQR_line_MHz": 1.79}, "O4": {"Vzz_1e21_V_per_m2": 9.45, "asymmetry": 0.14, "isotope": "17O", "quadrupole_coupling_size_MHz": 5.85, "highest_NQR_line_MHz": 1.75}, "O5": {"Vzz_1e21_V_per_m2": 9.48, "asymmetry": 0.14, "isotope": "17O", "quadrupole_coupling_size_MHz": 5.87, "highest_NQR_line_MHz": 1.75}, "O6": {"Vzz_1e21_V_per_m2": 10.2, "asymmetry": 0.05, "isotope": "17O", "quadrupole_coupling_size_MHz": 6.34, "highest_NQR_line_MHz": 1.9}, "O7": {"Vzz_1e21_V_per_m2": 9.54, "asymmetry": 0.02, "isotope": "17O", "quadrupole_coupling_size_MHz": 5.9, "highest_NQR_line_MHz": 1.77}, "O8": {"Vzz_1e21_V_per_m2": 9.61, "asymmetry": 0.15, "isotope": "17O", "quadrupole_coupling_size_MHz": 5.95, "highest_NQR_line_MHz": 1.78}}}, "ground_state": {"method": "r²SCAN", "program": "dft", "energy_above_hull_meV_per_atom": 2, "magnetic_order": "none"}, "run_times": {"this_property": ["r²SCAN single point with electric field gradients (34 atoms, 98 k-points): 14 s on 16 vCPUs (AMD EPYC)."]}}